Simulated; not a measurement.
{"material": "amorphous SiO₂/largely crystalline HfO₂ with an oxide layer of 75% Zr and 25% Gd", "family": "dipole layers between amorphous silica and largely crystalline hafnia", "design": {"dopant": "Gd", "codopant": "Zr", "share": 75}, "added_cations_1e14_per_cm2": {"Gd": 1.81, "Zr": 5.44}, "method": "Learned potentials made this structure. NEP89 quenched the two films, and PET-MAD relaxed them, and then, with every mass set to 25 u, melted the middle of the stack at 5000 K, held it at 3200 K for 4.5 ps, cooled it to 1400 K in 9 ps and then to 100 K, and relaxed it. r²SCAN in VASP at 420 eV (PAW, Γ point, dipole correction) then relaxed it for up to 12 steps, towards 0.12 eV/Å. Atoms tagged 0 stayed where the potentials put them, and those tagged 2 moved as one body. A threshold shift is the vacuum step of a blank, which is the same stack with a layer of HfO₂, less this stack's. The learned potential is poor for open 4f shells, so it melted Y in place of Gd, and only the DFT relaxation tells the two apart. There Gd is trivalent, with its 4f electrons held in the core, so their levels are left out of the gap. Our DFT code has no PAW file of Eu, Gd or Yb with 4f in the core, so VASP calculated these cells. The undoped ones are our DFT code's.", "check_against_measurements": "This method missed its check: for six elements, differences between mean shifts were 0.32 V off, where 0.25 was allowed and predicting no change gives 0.44. That supports a large change's direction, and not its size. The other quantities are unchecked. Measured with Gd alone, in other stacks: about −0.35 V from a cap of unknown dose, though +0.11 V without the gate's silicon overlayer (Caraveo-Frescas et al., Applied Physics Letters, 2012). No measured shift was compared for Zr.", "limits": "There is no silicon channel, gate metal or fixed charge, and the layer was put at the interface by hand. The potentials have no explicit long-range electrostatics. PET-MAD's energies favour large dipoles more than r²SCAN's do, so it probably exaggerates differences between layers. The slab's free faces can set its gap. The melt's height is fixed by an assumed volume for each oxide, which the added thickness mostly repeats.", "note": "This is one small glass. Its step scatters from glass to glass by 0.6 to 1.2 V, depending on the layer, so only the mean of many is a prediction. A state's shares are of its weight inside VASP's PAW spheres, and another division would give other shares.", "zero_of_the_shifts": "The blank only adds HfO₂ to HfO₂, which should shift nothing, yet its vacuum step lies 0.26 ± 0.05 V from that of the stack with no layer, for an unknown cause. So the zero of these shifts is unsure by about that much, and those from the blank were mostly more negative than the measured ones. This layer's mean shift is negative from the blank and positive from the stack with no layer, so the calculation doesn't show which way it moves a threshold.", "threshold_shift_of_all_cells_V": {"mean": -0.094, "standard_error": 0.072, "cells": 128, "mean_from_the_stack_with_no_layer": 0.171}, "r2SCAN": {"vacuum_step_hafnia_less_silica_eV": -2.202, "slab_gap_eV": 3.983, "highest_filled_state_shares": {"Si": 0.01, "O": 0.97, "Hf": 0.0, "Zr": 0.01, "Gd": 0.01}, "lowest_empty_state_shares": {"Si": 0.0, "O": 0.15, "Hf": 0.85, "Zr": 0.0, "Gd": 0.0}, "threshold_shift_V": 0.369, "largest_force_left_eV_per_angstrom": 0.1, "dopants": {"Gd": {"effective_coordination_number": 4.92, "oxygen_bond_angstrom": 2.314, "share_of_its_oxygens_on_Si": 0.1, "share_of_its_oxygens_on_Hf": 0.9}, "Zr": {"effective_coordination_number": 4.64, "oxygen_bond_angstrom": 2.029, "share_of_its_oxygens_on_Si": 0.41, "share_of_its_oxygens_on_Hf": 0.41}}, "Si_O_Si_bridges": 43, "oxygens_on_one_Si": 10, "O_O_bonds": 0}, "structure_from_the_learned_potentials": {"cell_angstrom": [10.5, 10.5, 29.0], "elements": "Si O O O O Si O Si O O O O O O O O Si O O O O Si Si O Si Si Si Si O O O O O O O O O Si O O O Si Si O O O Si O Si Si Si Si O O Si O O O O O O O Si Si O O Si Si O Si O O Hf O O O Hf O O Hf O Hf Hf Hf O O O Hf Hf Hf O O O O O O O O O O O Hf O Hf Hf O O O Hf Hf O Hf O Hf O O O O O Hf Hf O O O O O Hf O O O O Hf Hf O Hf O O O O O O O Hf Hf Zr O O Zr O O O O Zr O Zr O O O O Gd O Zr O O O Gd Zr", "tags": "11111001100110100000000001110111011111111100100110011011011010110000000121211111112121121212121212212222112111111121222221222111221221112222122211111111111111111111111", "positions_angstrom": [[1.601, 9.649, 11.275], [6.627, 1.406, 14.64], [1.119, 2.472, 13.732], [1.929, 8.064, 11.079], [4.177, 0.007, 10.317], [8.188, 0.898, 6.683], [1.486, 5.811, 5.034], [4.308, 10.449, 11.951], [10.47, 0.038, 15.209], [5.612, 6.841, 7.031], [10.018, 4.666, 8.294], [6.339, 3.687, 11.299], [8.526, 6.65, 13.758], [2.063, 1.444, 7.654], [8.745, 9.046, 10.28], [3.98, 1.221, 5.706], [5.26, 0.381, 6.276], [0.76, 6.857, 7.35], [5.217, 0.581, 7.877], [10.128, 4.132, 5.787], [8.543, 2.496, 7.01], [6.962, 6.324, 7.829], [1.515, 7.2, 5.943], [6.756, 0.891, 5.871], [4.861, 9.972, 8.985], [1.346, 6.552, 11.11], [9.423, 2.284, 10.262], [10.271, 3.006, 13.026], [9.312, 0.175, 5.709], [6.073, 7.379, 14.459], [6.714, 4.731, 14.044], [2.178, 5.45, 11.918], [3.102, 7.544, 6.157], [0.138, 9.892, 11.919], [5.06, 1.25, 12.472], [2.688, 10.301, 12.298], [6.266, 9.387, 9.564], [9.277, 5.802, 12.591], [1.579, 10.385, 9.835], [10.371, 1.733, 9.069], [6.717, 5.46, 9.229], [4.808, 7.806, 13.464], [1.259, 4.335, 5.748], [4.125, 8.691, 8.292], [1.367, 5.9, 9.639], [7.865, 5.227, 6.964], [2.407, 1.551, 6.024], [8.304, 5.353, 11.397], [7.182, 6.161, 14.612], [0.943, 5.465, 8.171], [9.067, 4.085, 7.042], [7.744, 9.151, 9.0], [9.963, 4.573, 13.492], [0.387, 9.993, 7.573], [9.065, 10.042, 11.525], [10.341, 3.005, 11.403], [1.448, 0.438, 5.328], [8.308, 3.315, 9.702], [8.161, 9.671, 16.144], [7.754, 7.709, 8.262], [8.697, 1.019, 10.953], [8.077, 10.421, 8.028], [7.376, 4.487, 10.377], [3.332, 5.243, 12.999], [0.643, 8.482, 5.391], [5.111, 9.277, 5.952], [0.287, 9.986, 5.95], [4.492, 8.036, 6.835], [2.027, 2.975, 5.29], [0.948, 0.635, 8.574], [1.867, 4.512, 7.251], [4.397, 6.446, 12.702], [8.393, 9.791, 22.427], [8.722, 4.806, 18.309], [4.513, 9.784, 23.914], [5.917, 2.749, 19.993], [9.746, 1.122, 19.822], [6.031, 1.341, 17.812], [3.625, 8.196, 14.494], [2.02, 6.195, 18.329], [5.904, 6.282, 19.993], [4.711, 7.954, 19.806], [0.559, 1.03, 23.524], [2.213, 9.962, 18.556], [7.278, 1.042, 22.144], [8.539, 6.281, 20.283], [0.479, 8.927, 18.686], [5.81, 1.037, 23.538], [7.208, 6.26, 18.382], [3.15, 6.276, 22.433], [3.339, 9.842, 20.301], [1.704, 9.778, 23.952], [6.146, 4.499, 18.172], [4.513, 6.279, 23.915], [3.376, 6.219, 20.198], [1.705, 6.275, 23.952], [8.332, 0.811, 18.466], [6.958, 6.291, 23.966], [1.708, 2.776, 23.951], [1.989, 2.751, 16.469], [4.563, 4.535, 21.95], [0.561, 8.028, 23.529], [4.559, 1.032, 21.952], [0.56, 4.528, 23.528], [2.001, 2.731, 18.697], [3.15, 8.085, 18.459], [4.516, 2.787, 23.907], [9.049, 2.134, 13.587], [7.478, 2.808, 18.271], [9.697, 7.962, 19.878], [3.31, 4.36, 18.287], [4.838, 1.089, 19.785], [4.06, 3.824, 12.897], [10.031, 4.606, 19.844], [9.806, 1.042, 21.94], [3.371, 2.765, 20.29], [9.81, 8.036, 21.945], [4.563, 8.027, 21.955], [9.763, 9.791, 23.898], [5.81, 4.538, 23.54], [8.396, 6.291, 22.433], [7.748, 6.079, 16.174], [7.281, 8.039, 22.147], [6.959, 2.789, 23.96], [6.956, 9.789, 23.957], [8.965, 9.791, 20.412], [4.796, 4.488, 19.788], [5.85, 9.774, 19.63], [2.032, 1.028, 22.136], [9.764, 6.286, 23.906], [8.606, 2.852, 20.117], [8.394, 2.792, 22.429], [3.149, 9.778, 22.435], [0.606, 6.389, 19.842], [6.99, 9.723, 17.811], [2.216, 9.534, 16.587], [9.808, 4.539, 21.944], [2.036, 8.026, 22.143], [7.28, 4.544, 22.149], [2.032, 4.527, 22.138], [0.602, 2.86, 20.149], [9.766, 2.787, 23.9], [5.812, 8.035, 23.542], [3.148, 2.779, 22.43], [5.824, 3.053, 13.087], [5.789, 7.771, 17.93], [5.363, 9.76, 16.5], [3.959, 8.259, 16.405], [8.582, 2.895, 16.627], [3.434, 1.136, 18.273], [8.292, 9.838, 12.927], [0.588, 6.708, 16.892], [5.13, 1.252, 15.903], [3.496, 6.284, 16.753], [3.353, 4.329, 16.059], [5.047, 9.065, 12.477], [3.508, 0.78, 14.908], [8.41, 8.077, 18.271], [4.884, 3.267, 15.636], [10.235, 8.733, 16.588], [0.823, 0.979, 18.526], [1.646, 1.194, 15.14], [0.802, 4.412, 18.145], [10.418, 6.678, 11.867], [2.646, 5.231, 14.468], [9.654, 4.72, 16.329], [8.459, 0.465, 14.54]]}, "structure_after_r2SCAN": {"cell_angstrom": [10.5, 10.5, 29.0], "elements": "Si O O O O Si O Si O O O O O O O O Si O O O O Si Si O Si Si Si Si O O O O O O O O O Si O O O Si Si O O O Si O Si Si Si Si O O Si O O O O O O O Si Si O O Si Si O Si O O Hf O O O Hf O O Hf O Hf Hf Hf O O O Hf Hf Hf O O O O O O O O O O O Hf O Hf Hf O O O Hf Hf O Hf O Hf O O O O O Hf Hf O O O O O Hf O O O O Hf Hf O Hf O O O O O O O Hf Hf Zr O O Zr O O O O Zr O Zr O O O O Gd O Zr O O O Gd Zr", "tags": "11111001100110100000000001110111011111111100100110011011011010110000000121211111112121121212121212212222112111111121222221222111221221112222122211111111111111111111111", "positions_angstrom": [[1.484, 9.675, 11.297], [6.351, 1.617, 14.571], [0.851, 2.532, 13.777], [1.799, 8.091, 11.128], [4.13, 0.048, 10.273], [8.188, 0.898, 6.683], [1.486, 5.811, 5.034], [4.176, 10.537, 11.902], [10.084, 0.23, 15.207], [5.612, 6.841, 7.031], [10.018, 4.666, 8.294], [6.222, 3.668, 11.197], [8.351, 6.734, 13.745], [2.063, 1.444, 7.654], [8.716, 9.058, 10.291], [3.98, 1.221, 5.706], [5.26, 0.381, 6.276], [0.76, 6.857, 7.35], [5.217, 0.581, 7.877], [10.128, 4.132, 5.787], [8.543, 2.496, 7.01], [6.962, 6.324, 7.829], [1.515, 7.2, 5.943], [6.756, 0.891, 5.871], [4.861, 9.972, 8.985], [1.187, 6.594, 11.101], [9.382, 2.313, 10.219], [10.065, 3.106, 13.002], [9.312, 0.175, 5.709], [5.872, 7.493, 14.364], [6.517, 4.838, 14.003], [1.945, 5.475, 11.951], [3.102, 7.544, 6.157], [0.033, 9.942, 11.963], [4.882, 1.351, 12.44], [2.58, 10.36, 12.267], [6.258, 9.394, 9.576], [9.108, 5.886, 12.566], [1.513, 10.378, 9.85], [10.37, 1.75, 9.065], [6.657, 5.472, 9.204], [4.597, 7.914, 13.411], [1.259, 4.335, 5.748], [4.125, 8.691, 8.292], [1.314, 5.941, 9.64], [7.865, 5.227, 6.964], [2.407, 1.551, 6.024], [8.129, 5.367, 11.415], [6.952, 6.285, 14.546], [0.943, 5.465, 8.171], [9.067, 4.085, 7.042], [7.732, 9.153, 8.996], [9.801, 4.676, 13.472], [0.387, 9.993, 7.573], [8.973, 10.089, 11.52], [10.24, 3.064, 11.39], [1.448, 0.438, 5.328], [8.265, 3.35, 9.666], [7.722, 9.93, 16.119], [7.754, 7.709, 8.262], [8.638, 1.054, 10.903], [8.077, 10.421, 8.028], [7.292, 4.486, 10.334], [3.171, 5.329, 12.953], [0.643, 8.482, 5.391], [5.111, 9.277, 5.952], [0.287, 9.986, 5.95], [4.492, 8.036, 6.835], [2.027, 2.975, 5.29], [0.948, 0.635, 8.574], [1.867, 4.512, 7.251], [4.177, 6.57, 12.625], [7.914, 10.012, 22.343], [8.251, 4.996, 18.256], [4.033, 10.005, 23.829], [5.428, 2.969, 19.921], [9.264, 1.344, 19.759], [5.558, 1.549, 17.765], [3.411, 8.301, 14.446], [1.573, 6.388, 18.278], [5.436, 6.498, 19.93], [4.25, 8.161, 19.74], [0.079, 1.251, 23.44], [1.746, 10.153, 18.498], [6.799, 1.263, 22.06], [8.064, 6.505, 20.21], [0.02, 9.113, 18.61], [5.331, 1.258, 23.454], [6.758, 6.457, 18.329], [2.671, 6.496, 22.349], [2.855, 10.049, 20.242], [1.224, 9.998, 23.868], [5.677, 4.727, 18.116], [4.034, 6.5, 23.831], [2.91, 6.441, 20.144], [1.226, 6.496, 23.868], [7.826, 1.033, 18.454], [6.479, 6.512, 23.882], [1.229, 2.997, 23.867], [1.591, 2.959, 16.47], [4.084, 4.756, 21.866], [0.082, 8.249, 23.444], [4.08, 1.253, 21.868], [0.081, 4.749, 23.443], [1.53, 2.924, 18.666], [2.688, 8.298, 18.409], [4.036, 3.008, 23.823], [8.752, 2.308, 13.494], [7.002, 3.027, 18.218], [9.231, 8.174, 19.805], [2.844, 4.562, 18.284], [4.364, 1.299, 19.712], [3.929, 3.934, 12.819], [9.556, 4.818, 19.775], [9.326, 1.263, 21.856], [2.896, 2.969, 20.238], [9.331, 8.257, 21.861], [4.084, 8.248, 21.871], [9.284, 10.012, 23.814], [5.33, 4.758, 23.456], [7.917, 6.512, 22.349], [7.425, 6.265, 16.136], [6.802, 8.26, 22.063], [6.479, 3.01, 23.876], [6.476, 10.01, 23.873], [8.508, 10.002, 20.338], [4.336, 4.708, 19.736], [5.362, 9.979, 19.56], [1.553, 1.248, 22.052], [9.285, 6.507, 23.822], [8.123, 3.074, 20.062], [7.915, 3.013, 22.345], [2.67, 9.999, 22.35], [0.118, 6.602, 19.754], [6.555, 9.935, 17.77], [1.806, 9.765, 16.521], [9.328, 4.76, 21.86], [1.557, 8.247, 22.059], [6.801, 4.765, 22.065], [1.553, 4.748, 22.054], [0.106, 3.067, 20.082], [9.287, 3.008, 23.816], [5.332, 8.256, 23.458], [2.669, 3.0, 22.345], [5.687, 3.147, 12.998], [5.326, 7.958, 17.869], [4.959, 9.955, 16.466], [3.559, 8.455, 16.373], [8.15, 3.044, 16.625], [2.944, 1.326, 18.248], [8.134, 9.948, 12.899], [0.183, 6.862, 16.834], [4.822, 1.435, 15.797], [3.06, 6.484, 16.746], [3.032, 4.494, 16.091], [4.913, 9.171, 12.459], [3.179, 0.955, 14.866], [7.94, 8.283, 18.213], [4.574, 3.44, 15.706], [9.757, 8.865, 16.504], [0.357, 1.168, 18.497], [1.328, 1.302, 15.24], [0.35, 4.608, 18.118], [10.226, 6.751, 11.801], [2.519, 5.355, 14.436], [9.293, 4.852, 16.265], [8.156, 0.648, 14.47]]}, "run_times": ["melt and quench of 2 cells with the learned potential PET-MAD, 64 runs (167 atoms): 2,199 to 8,080 s each on 4 vCPUs (AMD EPYC, Intel Xeon).", "r²SCAN relaxation in VASP, 128 runs (167 atoms): 835 to 5,429 s each on 16 vCPUs (AMD EPYC, Intel Xeon).", "HSE06 single point in VASP, 4 runs (167 atoms): 1,705 to 3,071 s each on 16 vCPUs (AMD EPYC, Intel Xeon)."]}